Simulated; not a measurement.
{"formula": "MgScTiS4", "space_group": "Imma", "property": "electric field gradients and quadrupole couplings", "method": {"name": "r²SCAN", "program": "dft", "known_error": "In our tests on 74 crystals, none a known magnet or with a U, 83 quadrupole couplings lay typically 10% from the measured ones, but small ones can be far off, and in four salts with nearly degenerate d orbitals Fe's Mössbauer splittings were mostly 1.6 to 3 times too large."}, "notes": ["The gradients are for atoms at rest. Vzz is the tensor's principal value of largest size. A coupling is the size of eQVzz/h, for the isotope's tabulated quadrupole moment Q (Stone, IAEA, INDC(NDS)-0833, 2021). A site's number counts its element's sites in the structure's order.", "The gradients are those of the magnetic state, whose order, uneven filling of the orbitals or slight distortion can give a site a gradient or an asymmetry that the structure's symmetry forbids. Where it makes a site's atoms differ, the largest is given. An NQR line leaves out the hyperfine field of that order, which would split it.", "The remaining notes are on the crystal's structure and ground state.", "Without a U, r²SCAN can turn an insulating sulfide or selenide with moments into a metal, as r²SCAN did GaV₄S₈ in our tests, though most such metals had no gap in HSE06 either.", "r²SCAN can give a metal moments that are too large, or that the real one lacks, and can choose the wrong order."], "caution": "Some of these results are doubtful; see the notes after them.", "values": {"sites": {"Mg": {"Vzz_1e21_V_per_m2": 0.2, "asymmetry": 0.51, "isotope": "25Mg", "quadrupole_coupling_size_MHz": 0.946, "highest_NQR_line_MHz": 0.271}, "Sc": {"Vzz_1e21_V_per_m2": 0.48, "asymmetry": 0.34, "Vzz_axis": "at 82° to its shortest bond (to S)", "isotope": "45Sc", "quadrupole_coupling_size_MHz": 2.53, "highest_NQR_line_MHz": 0.536}, "Ti": {"Vzz_1e21_V_per_m2": -6.07, "asymmetry": 0.0, "isotope": "49Ti", "quadrupole_coupling_size_MHz": 36.3, "highest_NQR_line_MHz": 7.77}, "S1": {"Vzz_1e21_V_per_m2": -1.29, "asymmetry": 0.13, "isotope": "33S", "quadrupole_coupling_size_MHz": 2.16, "highest_NQR_line_MHz": 1.08}, "S2": {"Vzz_1e21_V_per_m2": 1.52, "asymmetry": 0.15, "isotope": "33S", "quadrupole_coupling_size_MHz": 2.56, "highest_NQR_line_MHz": 1.28}}}, "structure": {"cell": {"a": 7.374, "b": 7.488, "c": 10.54}, "sites": [["Mg", "4e", 0, 0.25, 0.6259], ["Sc", "4a", 0, 0, 0], ["Ti", "4c", 0.25, 0.25, 0.25], ["S", "8h", 0, 0.0209, 0.2451], ["S", "8i", 0.2382, 0.25, 0.0127]], "relaxed_in": "r²SCAN", "starting_structure": "a calculated one from the Materials Project"}, "ground_state": {"method": "r²SCAN", "program": "dft", "energy_above_hull_meV_per_atom": 44, "magnetic_order": "ferromagnetic", "kind_of_order_is_decided_in_this_method": false}, "notes_on_the_results": {"notes": ["At Mg, Ti, S1 and S2, a coarser mesh of k-points may change the gradient by up to a quarter, or by 0.04 × 10²¹ V/m² where it is small.", "The remaining notes are on the crystal's structure and ground state.", "The magnetic order is undecided, since the lowest states are too close to rank with confidence."]}, "run_times": {"this_property": ["r²SCAN single point with electric field gradients, 2 runs (14 atoms, spin-polarised): 43 s (300 k-points) and 49 s (9×9×9 k-mesh) on 16 vCPUs (AMD EPYC)."]}}